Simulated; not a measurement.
{"formula": "La2IrGe2", "space_group": "C2/m", "property": "orbital make-up of the electronic states", "method": {"name": "r²SCAN, with Löwdin's projections of the states", "program": "our DFT code", "known_error": "In our tests on 61 crystals, our DFT code and VASP agreed within 0.05 eV on a centre and 1 point on a share nine times in ten, but another choice of orbitals often changes a share by 10 to 60% of itself, and typically moves a centre by 0.1 eV, or by 0.3 for an early metal's d and 0.7 for a metal's p."}, "notes": ["Our DFT code projects the states on free atoms' orbitals, made orthogonal by Löwdin's method, and our own script averages over energy, so counts and shares are approximate.", "A shell's centre is the mean energy of the middle 80% of its filled states, over all its element's atoms, and its marks are the means around their 10% and 90% points. Its count includes its share of the bonds, so a formally empty shell has one too.", "Energies are from the Fermi level, and states are counted down to −12 eV, or −17 for La 5d, Ge 4s and Ge 4p. A shell may have gaps between its marks, so its centre is a mean and needn't be a level. Weight in a distant band can pull a mark far out, and the centre too.", "Densities of states are of both spins, and are converged to about 5%, except beside narrow peaks and in dips. Those at the Fermi level are averaged over about 0.1 eV, so beside a steep edge they take in its tail.", "The rest of the states lies in shells that aren't named, such as most elements' outer s, or in no orbital, as between the atoms. Most metals' empty p shells aren't projected on, so their neighbours' counts and shares take in part of that weight.", "The d shell of La is wide enough to take in part of the neighbours' states, so its weight in the filled states and at the Fermi level can be too high.", "The f shell of La is empty in the free atom, so its count is mixed in from other states, and its weight in the filled states and at the Fermi level depends much on the projection.", "These states are calculated without spin–orbit coupling, which would split Ir 5d."], "values": {"filled_shells": {"La 5d": {"electrons_per_atom": 2.1, "centre_eV": -2.33, "lower_mark_eV": -7.1, "upper_mark_eV": -0.3}, "La 4f": {"electrons_per_atom": 0.2, "centre_eV": -1.6, "lower_mark_eV": -4.4, "upper_mark_eV": -0.2}, "Ir 5d": {"electrons_per_atom": 8.0, "centre_eV": -2.53, "lower_mark_eV": -3.9, "upper_mark_eV": -1.0}, "Ge 4s": {"electrons_per_atom": 1.4, "centre_eV": -8.5, "lower_mark_eV": -9.9, "upper_mark_eV": -4.8}, "Ge 4p": {"electrons_per_atom": 2.9, "centre_eV": -2.48, "lower_mark_eV": -5.4, "upper_mark_eV": -0.5}}, "states_at_the_fermi_level_per_eV_per_atom": 0.65, "mean_states_per_eV_per_atom_in_ranges_from_the_fermi_level": {"−1.5 to 0 eV": 0.76, "−0.3 to 0 eV": 0.69, "0 to 0.3 eV": 0.45, "0 to 1.5 eV": 0.6}, "shares_at_the_fermi_level_percent": {"La 5d": 41, "Ge 4p": 28, "Ir 5d": 17, "La 4f": 5, "Ge 4s": 1, "the rest": 7}, "states_at_the_fermi_level_per_eV_per_atom_of_its_element": {"La 5d": 0.67, "La 4f": 0.086, "Ir 5d": 0.56, "Ge 4s": 0.018, "Ge 4p": 0.45}}, "structure": {"cell": {"a": 11.289, "b": 4.32, "c": 11.306, "beta": 118.04}, "sites": [["La", "4i", 0.0977, 0, 0.391], ["La", "4i", 0.2931, 0, 0.8566], ["Ir", "4i", 0.4481, 0, 0.1945], ["Ge", "4i", 0.0465, 0, 0.9179], ["Ge", "4i", 0.3874, 0, 0.3849]], "relaxed_in": "r²SCAN", "starting_structure": "a calculated one from the Alexandria database"}, "ground_state": {"method": "r²SCAN", "program": "our DFT code", "energy_above_hull_meV_per_atom": 0, "magnetic_order": "none"}, "notes_on_the_results": {"notes": ["Within 1.5 eV of the Fermi level the density of states, per eV and atom and averaged over about 0.1 eV, is highest (0.96) at −1.40 eV. It stays above half of that from −1.63 to −0.38 eV, which reaches beyond those 1.5 eV. Within 1.5 eV of the Fermi level it is lowest (0.33) at +0.40 eV."]}, "run_times": {"this_property": ["Our DFT code, r²SCAN single point with density of states (10 atoms, 9×9×9 k-mesh, 17×17×17 k-mesh for the density of states): 2.1 min on 16 vCPUs (AMD EPYC)."]}}